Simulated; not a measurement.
{"formula": "LiBC", "space_group": "P6_3/mmc", "property": "vacancy", "of": {"defect": "C vacancy", "charge": 0}, "method": {"name": "r²SCAN supercell, relaxed in a fixed cell", "program": "dft", "known_error": "In 25 pure metals the vacancy's energy was 0.3 eV from the measured one on average and up to 1.1 eV off, and five vacancies other than O's in compounds with a gap were 0.2 to 1.1 eV too low; no alloy or metallic compound was checked, and of magnetic compounds only two oxides, whose O vacancies were 0.3 and 0.9 eV too high."}, "notes": ["It is in a supercell of 120 atoms that repeats every 10.1 Å.", "In the compound the chemical potential of C is at most its element's, and wherever it is lower, the vacancy costs less by as much.", "Only the neutral defect was calculated, though in a crystal with a gap a charged one may cost less."], "structure": {"cell": {"a": 2.74, "c": 7.003}, "sites": [["Li", "2a", 0, 0, 0], ["B", "2c", "1/3", "2/3", 0.25], ["C", "2d", "1/3", "2/3", 0.75]], "relaxed_in": "r²SCAN", "starting_structure": "a calculated one from the Materials Project"}, "values": {"formation_energy_with_its_atom_put_in_its_element_eV": 4.37, "the_same_with_no_atom_moved_eV": 4.72, "element_as": "graphite (space group P6_3/mmc)", "change_of_net_moment_muB": 0.0}, "ground_state": {"method": "r²SCAN", "program": "dft", "energy_above_hull_meV_per_atom": 0, "magnetic_order": "none"}, "notes_on_the_results": {"notes": ["Relaxing moves the nearest atoms: 3 B by 0.06 Å outwards.", "The crystal's gap in r²SCAN is 1.09 eV, and the vacancy leaves 2.0 electrons in it, about 0.8 eV above the valence band. In so small a cell, the vacancy's energy can lie 0.5 eV from a lone one's.", "A learned potential (PET-OMat) gave DFT its first guess, and found no other low minimum by pushing the atoms around this vacancy.", "The remaining notes are on the crystal's structure and ground state.", "At its size, the gap in r²SCAN is typically 20 to 40% too narrow, by our tests, and can be under half the real one."]}, "run_times": {"this_property": ["The learned potential PET-OMat, relaxations of a supercell with a vacancy (119 atoms, 1 defect position): 50 s on 16 vCPUs (AMD EPYC).", "r²SCAN relaxation in a fixed cell, 2 runs (8 k-points): 22 s (120 atoms, 4 steps) and 28 s (119 atoms, 5 steps) on 16 vCPUs (AMD EPYC).", "r²SCAN single point, 4 runs (119 atoms): from 15 s (8 k-points) to 41 s (3×3×3 k-mesh) on 16 vCPUs (AMD EPYC), summing to 1.9 min.", "r²SCAN single point, 2 runs (6 atoms): 5 s (160 k-points) and 11 s (540 k-points) on 4 vCPUs (AMD EPYC).", "Together these used 59 vCPU-minutes.", "Its runs, timed or not, include those on the perfect crystal, but not any shared ones behind its element's energy."]}}